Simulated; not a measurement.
{"formula": "Gd2ZrO5", "space_group": "Cmcm", "property": "a calculation that gave no result", "of": {"calculation": "magnetocrystalline anisotropy", "settings": {"functional": "r2SCAN", "self-consistent": true}}, "method": {"name": "magnetocrystalline anisotropy, for the crystal as relaxed in r²SCAN", "program": "dft"}, "notes": ["The remaining notes are on the crystal's structure and ground state.", "The gap in r²SCAN is typically 20 to 30% too narrow, by our tests.", "r²SCAN can choose the wrong magnetic order, or give one to a crystal that really has none."], "caution": "The crystal's structure or ground state is in some doubt; see the notes after the results.", "structure": {"cell": {"a": 4.135, "b": 11.406, "c": 10.972}, "sites": [["Gd", "8f", 0, 0.1397, 0.0674], ["Zr", "4c", 0, 0.8252, 0.25], ["O", "4c", 0, 0.2671, 0.25], ["O", "8f", 0, 0.049, 0.6193], ["O", "8f", 0, 0.2884, 0.5883]], "relaxed_in": "r²SCAN", "starting_structure": "a calculated one, made by putting other elements into a structure from the Materials Project or the Crystallography Open Database and relaxing it with the learned potential PET-OMat"}, "ground_state": {"method": "r²SCAN", "program": "dft", "energy_above_hull_meV_per_atom": 54, "magnetic_order": "antiferromagnetic"}, "notes_on_the_results": {"notes": ["The anisotropy is not settled, since the spins' response to spin–orbit coupling comes out unstable. An unstable response may be the method's fault, or the calculated collinear order may be no minimum.", "The remaining notes are on the crystal's structure and ground state.", "Learned potentials relaxed some other structures of this formula and put them higher, and DFT didn't calculate them, so one may still be lower."]}, "run_times": {"this_calculation": ["r²SCAN single point with force-theorem magnetic anisotropy, stopped by an error, 3 runs (16 atoms, 48 k-points, spin-polarised): 44 to 69 s each on 16 vCPUs (AMD EPYC), summing to 2.7 min."]}}